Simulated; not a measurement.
{"formula": "La2PtAgZn", "space_group": "P2_1/m", "property": "relaxed structure and formation energy", "method": {"name": "r²SCAN", "program": "dft", "known_error": "On alloys and other crystals with few anions or none in our tests, it missed measured formation enthalpies by 0.05 eV per atom and volumes by 1.5% on average. Its competing phases and elements may have used any of our builds. Put on one zero, their energies agreed within 0.13 meV per atom in nine of ten, but about one magnetic run in fifty ended in another state."}, "notes": ["A learned potential took the relaxation's first steps, and DFT finished it. No distortion of lower symmetry was looked for, except any that an order of spins or orbitals brings, so the crystal may be unstable against one.", "The values with spin–orbit coupling rest on a further run, with no atom moved. All the others leave it out.", "The hull is built from a list of measured and predicted phases of these elements, in the same method. Most of those were relaxed by a learned potential and then loosely by DFT, which in a few left the potential's cell as it was.", "In our tests the cohesive energies of 22 transition metals missed by 0.4 eV per atom on average, and a compound carries its elements' errors in proportion.", "The states at the Fermi level are averaged over about 0.1 eV.", "A label such as La1 counts that element's sites, in the structure's order.", "The formation energy is relative to double hcp La, fcc Pt, fcc Ag and hcp Zn.", "Our list of phases has no other structure of this formula, so none was compared."], "values": {"formation_energy_eV_per_atom": -0.66, "energy_above_hull_meV_per_atom": 60, "cohesive_energy_eV_per_atom": 4.24, "band_gap_eV": 0.0, "states_at_fermi_level_per_eV_per_atom": 0.75, "unenhanced_sommerfeld_coefficient_mJ_per_K2_per_mol_of_atoms": 1.77, "density_g_per_cm3": 8.61, "volume_Å3_per_atom": 24.92, "magnetic_order": "none", "formation_energy_with_spin_orbit_eV_per_atom": -0.653, "band_gap_with_spin_orbit_eV": 0.0, "states_at_fermi_level_with_spin_orbit_per_eV_per_atom": 0.72, "dimensions_of_bonding": 3, "is_polar": false, "nearest_neighbours_Å": {"Pt–Zn": 2.56, "Ag–Zn": 2.75, "La–Pt": 3.0}, "neighbours": {"La1": "3 Pt (1 at 3.00 and 2 at 3.01 Å), 3 Ag (1 at 3.26 and 2 at 3.39 Å), 3 Zn (1 at 3.43 and 2 at 3.53 Å) and 5 La (1 at 3.62, 2 at 3.81 and 2 at 3.98 Å)", "La2": "3 Pt (2 at 3.01 and 1 at 3.23 Å), 3 Zn (1 at 3.21 and 2 at 3.40 Å), 3 Ag (2 at 3.24 and 1 at 3.64 Å) and 3 La (1 at 3.62 and 2 at 3.98 Å)", "Pt": "1 Zn at 2.56 Å, 2 Pt at 2.94 Å and 6 La (1 at 3.00, 4 at 3.01 and 1 at 3.23 Å)", "Ag": "3 Zn (2 at 2.75 and 1 at 2.84 Å) and 6 La at 3.24 to 3.64 Å", "Zn": "1 Pt at 2.56 Å, 3 Ag (2 at 2.75 and 1 at 2.84 Å), 6 La at 3.21 to 3.53 Å and 2 Zn at 3.31 Å [distorted cuboctahedron]"}, "shortest_distances_of_other_pairs_Å": {"Pt–Ag": 3.98}, "lowest_mixture_of_other_formulas": [{"formula": "LaAgZn", "space_group": "Imm2", "share_of_atoms": 0.6, "formation_energy_eV_per_atom": -0.352, "structure_is_by_analogy": true}, {"formula": "LaPt", "space_group": "Cmcm", "share_of_atoms": 0.4, "formation_energy_eV_per_atom": -1.273, "structure_is_from": "the Materials Project"}], "energy_above_that_mixture_meV_per_atom": 60}, "structure": {"cell": {"a": 7.594, "b": 4.6, "c": 7.643, "beta": 111.01}, "sites": [["La", "2e", 0.0436, 0.25, 0.2099], ["La", "2e", 0.6472, 0.25, 0.3672], ["Pt", "2e", 0.092, 0.25, 0.6175], ["Ag", "2e", 0.6531, 0.25, 0.8449], ["Zn", "2e", 0.3322, 0.25, 0.9533]], "relaxed_in": "r²SCAN", "before_relaxation": {"source": "a calculated one from the Alexandria database", "space_group": "P2_1/m", "cell": {"a": 7.57, "b": 4.605, "c": 7.732, "beta": 110.77}, "sites": [["La", "2e", 0.0398, 0.25, 0.2086], ["La", "2e", 0.6462, 0.25, 0.3685], ["Pt", "2e", 0.0913, 0.25, 0.6158], ["Ag", "2e", 0.6565, 0.25, 0.838], ["Zn", "2e", 0.3342, 0.25, 0.9528]]}}, "notes_on_the_results": {"notes": ["No lower state came from starting with parallel or opposed spins."]}, "run_times": {"relaxation_and_ground_state": ["The learned potential PET-MAD, first guess at the structure, which DFT may not use (10 atoms): 17 s on 4 vCPUs (AMD EPYC).", "r²SCAN single point, 3 runs (10 atoms): from 11 s (120 k-points, light settings) to 28 s (36 k-points, spin-polarised) on 4 vCPUs (AMD EPYC), summing to 50 s.", "r²SCAN single point, 9 runs: from 11 s (10 atoms, 120 k-points, spin-polarised, light settings) to 24 s (20 atoms, 64 k-points, spin-polarised, light settings) on 16 vCPUs (AMD EPYC), summing to 2.3 min.", "r²SCAN relaxation (10 atoms, 150 k-points, 7 steps): 23 s on 16 vCPUs (AMD EPYC).", "r²SCAN single point with band energies (10 atoms, 200 k-points, bands at 265 k-points): 15 s on 16 vCPUs (Intel Xeon).", "r²SCAN single point with density of states (10 atoms, 80 k-points, 640-point k-mesh for the density of states): 13 s on 16 vCPUs (AMD EPYC).", "r²SCAN+SOC single point with density of states (10 atoms, 80 k-points, 640-point k-mesh for the density of states): 49 s on 16 vCPUs (Intel Xeon).", "Together these used 68 vCPU-minutes."]}}